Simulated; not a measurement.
{"formula": "Tl2CoF4", "space_group": "C2/m", "property": "refractive index and optical absorption", "method": {"name": "r²SCAN+U by independent particles, moved to HSE06's gap, without excitons, local fields, phonons or spin–orbit coupling", "program": "dft", "known_error": "We have no test on magnets, and in our tests on 54 other crystals with direct gaps over 1.2 eV, it missed the refractive index measured below the gap by 3% on average."}, "notes": ["In a magnet one shift for all transitions is crude, and those within an ion's own shell, which colour many such crystals, are missing. If p, d or f levels of Tl form a band edge, spin–orbit coupling mixes them, which can brighten a weak or forbidden transition, though not one that parity forbids, and can shrink the spread between polarisations.", "Spin–orbit coupling, which is left out, narrows the band gap by an estimated 0.19 eV, and may move the onsets by as much.", "The onsets share the error of HSE06's gap. In our tests on 44 magnetic insulators of 3d metals, HSE06 missed the measured gap, mostly an edge of absorption, by 0.7 eV on average, and was usually too wide.", "The remaining notes are on the crystal's structure and ground state.", "In our tests on five chlorides and bromides, the gap in r²SCAN with a U was up to 1.5 eV too narrow. We have tested no fluoride, whose gap may be several eV too narrow.", "With spin–orbit coupling a gap in r²SCAN+U is usually too narrow, so it needn't be nearer the real one than the gap without.", "r²SCAN+U can choose the wrong magnetic order, or give one to a crystal that really has none.", "With a U, an order of the d orbitals can distort a crystal far more than it really does."], "structure": {"cell": {"a": 5.831, "b": 5.805, "c": 7.331, "beta": 108.98}, "sites": [["Tl", "4i", 0.3555, 0, 0.7005], ["Co", "2a", 0, 0, 0], ["F", "4e", 0.25, 0.25, 0], ["F", "4i", 0.1051, 0, 0.2907]], "relaxed_in": "r²SCAN+U (U = 2.3 eV on Co)", "starting_structure": "a calculated one from the Materials Project"}, "values": {"refractive_index_at_long_wavelengths": 1.88, "electronic_permittivity": 3.52, "refractive_index_at_589_nm": 1.92, "refractive_index_at_589_nm_by_polarisation": {"at 49° from a": 1.9, "along b": 1.92, "at 30° from c": 1.95}, "birefringence_at_long_wavelengths": 0.044, "birefringence_at_589_nm": 0.052, "abbe_number": 26, "onset_of_direct_absorption_at_1_per_μm_eV": 4.54, "onset_above_band_gap_eV": 0.62, "onset_of_direct_absorption_at_10_per_μm_eV": 4.99, "direct_absorption_at_589_nm_per_μm": 0, "efficiency_of_an_ideal_solar_cell_0.5_μm_thick_by_direct_absorption_percent": 0.0}, "ground_state": {"method": "r²SCAN+U", "program": "dft", "energy_above_hull_meV_per_atom": 0, "magnetic_order": "antiferromagnetic"}, "notes_on_the_results": {"notes": ["Every transition is moved up by 0.69 eV, which makes the least direct gap 3.95 eV, as in HSE06. The band gap in HSE06 is 3.92 eV, and without phonons nothing is absorbed between the two.", "The transition across r²SCAN+U's least direct gap is weak: its Kane energy 2|p|²/m is 0.02 eV, as a mean over polarisations. The first transition at that point whose mean Kane energy is 1 eV or more lies 0.94 eV higher.", "Direct absorption that is under 1 per μm, but can still matter in a thick piece, begins at the least direct gap of 3.95 eV.", "Some polarisation reaches 1 per μm at 4.52 eV, and at 4.66 eV all of them do, a spread of 0.14 eV. The first polarisation lies at 27° from c and the last at 54° from c, 80° apart.", "Up to 11 eV, the mean ε₂, smoothed by 0.1 eV, has peaks of 4.2 at 6.5 eV and 4.0 at 8.9 eV.", "The remaining notes are on the crystal's structure and ground state.", "The crystal's relaxation began in space group I4/mmm with 7 atoms in the primitive cell, and didn't keep that symmetry."]}, "run_times": {"this_property": ["HSE06 single point with band energies (14 atoms, 24 k-points, bands at 6 k-points, spin-polarised): 34 s on 16 vCPUs (AMD EPYC).", "r²SCAN+U single point with independent-particle optics (14 atoms, 160 k-points, 129 bands, k·p interpolation between the k-points, spin-polarised): 65 s on 16 vCPUs (AMD EPYC).", "r²SCAN+U single point with independent-particle optics (14 atoms, 160 k-points, 1 k-point for the optics, 34 empty bands, spin-polarised): 49 s on 16 vCPUs (AMD EPYC).", "Together these used 39 vCPU-minutes."]}}